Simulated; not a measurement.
{"formula": "Hg7P6Br4", "space_group": "P2_1/c", "property": "band gap under pressure", "method": {"name": "r²SCAN, from cells of slightly less and more volume with the shape and atoms relaxed, at 0 K", "program": "dft", "known_error": "In our tests of r²SCAN on nine mostly stiff crystals without moments, the gap's dE/d ln V was on average 1.0 eV from the measured one and its dE/dP 7 meV per GPa, though a soft crystal's error per GPa can be many times that."}, "notes": ["The slopes leave out spin–orbit coupling, which can change them.", "The remaining notes are on the crystal's structure and ground state.", "The gap in r²SCAN is typically 20 to 30% too narrow, by our tests."], "structure": {"cell": {"a": 8.384, "b": 8.199, "c": 14.389, "beta": 117.02}, "sites": [["Hg", "2a", 0, 0, 0], ["Hg", "4e", 0.0237, 0.1109, 0.2931], ["Hg", "4e", 0.2969, 0.6422, 0.0088], ["Hg", "4e", 0.4963, 0.5579, 0.3265], ["P", "4e", 0.258, 0.739, 0.7593], ["P", "4e", 0.2669, 0.6442, 0.6198], ["P", "4e", 0.314, 0.5211, 0.8577], ["Br", "4e", 0.1908, 0.1333, 0.6157], ["Br", "4e", 0.2715, 0.0975, 0.9176]], "relaxed_in": "r²SCAN", "starting_structure": "a calculated one from the Materials Cloud three-dimensional crystals database, as copied in the data set Massive Atomic Diversity"}, "values": {"gap_slope_with_pressure_meV_per_GPa": 62.8, "gap_slope_with_log_volume_eV": -2.18, "least_direct_gap_slope_with_log_volume_eV": -2.18, "hydrostatic_bulk_modulus_GPa": 34.7}, "ground_state": {"method": "r²SCAN", "program": "dft", "energy_above_hull_meV_per_atom": 0, "band_gap_eV": 1.88, "band_gap_with_spin_orbit_eV": 1.93, "magnetic_order": "none"}, "notes_on_the_results": {"notes": ["With 2% less and more volume (steps of 0.02 in ln V), and the shape and atoms relaxed, the pressure changes by +0.73 and −0.66 GPa, which is a bulk modulus of 34.7 GPa. Each 1% of volume changes a by 0.39%, b by 0.32% and c by 0.35%, and the angles too.", "The r²SCAN gap changes by +41 meV when squeezed and by −46 meV when stretched, so dE/d ln V is −2.18 eV and dE/dP is 62.8 meV per GPa.", "The gap stays direct, so the least direct gap has nearly the same slope."]}, "run_times": {"this_property": ["r²SCAN relaxation in a fixed cell, 7 runs (34 atoms, 48 k-points): from 41 s (3 steps) to 2.0 min (7 steps) on 16 vCPUs, summing to 9.1 min.", "r²SCAN single point with band energies, 3 runs (34 atoms, 12 k-points, bands at 34 k-points): 17 to 60 s each on 16 vCPUs, summing to 2.0 min.", "Together these used 3.0 vCPU-hours."]}}